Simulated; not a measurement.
{"formula": "Ca4NiSn8", "space_group": "Pmm2", "property": "Bader charges", "method": {"name": "r²SCAN, with Bader's analysis of the density", "program": "our DFT code", "known_error": "In our tests on over 100 crystals, our DFT code's and VASP's mean charges of an element differed by 0.01 e in the median, and by about 0.3 e at most, in perchlorates, where our DFT code's match a calculation with all the electrons."}, "notes": ["Sites are numbered by element in the order of the structure's list, and are given only where an element's atoms differ by 0.05 e or more.", "A Bader charge is not an oxidation state: in a salt it's usually smaller, and in an alloy it also counts how the atoms share the space.", "Our own script averages the atoms' charges, and gives any maximum of the density on a bond between two like atoms of a non-metal or metalloid to those atoms.", "Electrons between the atoms, as in an electride, count as an atom's unless the density has a maximum there.", "The values leave out spin–orbit coupling."], "structure": {"cell": {"a": 4.498, "b": 4.645, "c": 16.286}, "sites": [["Ca", "1a", 0, 0, 0], ["Ca", "1b", 0, 0.5, 0.4888], ["Ca", "1c", 0.5, 0, 0.1827], ["Ca", "1d", 0.5, 0.5, 0.6933], ["Ni", "1a", 0, 0, 0.7917], ["Sn", "1a", 0, 0, 0.3398], ["Sn", "1a", 0, 0, 0.6387], ["Sn", "1b", 0, 0.5, 0.1581], ["Sn", "1b", 0, 0.5, 0.859], ["Sn", "1c", 0.5, 0, 0.5221], ["Sn", "1c", 0.5, 0, 0.8557], ["Sn", "1d", 0.5, 0.5, 0.0257], ["Sn", "1d", 0.5, 0.5, 0.3265]], "relaxed_in": "r²SCAN", "starting_structure": "a calculated one from the Alexandria database"}, "values": {"mean_charges_e": {"Ca": 1.34, "Ni": -0.63, "Sn": -0.59}, "charges_of_unlike_sites_e": {"Ca1": 1.31, "Ca2": 1.34, "Ca3": 1.32, "Ca4": 1.4, "Sn1": -0.44, "Sn2": -0.89, "Sn3": -0.88, "Sn4": -0.24, "Sn5": -0.81, "Sn6": -0.22, "Sn7": -0.84, "Sn8": -0.42}, "mean_basin_volumes_Å3": {"Ca": 14.9, "Ni": 17.5, "Sn": 32.9}}, "ground_state": {"method": "r²SCAN", "program": "our DFT code", "energy_above_hull_meV_per_atom": 83, "magnetic_order": "none"}, "run_times": {"this_property": ["Our DFT code, r²SCAN single point with Bader charges (13 atoms, 256 k-points): 31 s on 16 vCPUs (AMD EPYC)."]}}